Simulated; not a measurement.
{"property": "core-level binding energies and their shifts (XPS)", "molecule": "EtOH", "molecule_name": "ethanol", "structure_from": "One conformer of a single free molecule, which r²SCAN+rVV10 in our DFT code relaxed from the learned potential OrbMol's. Some such vapours are largely dimers, and some of these compounds may never have been made.", "series": ["Core levels of water and the alcohols, ROH, as free molecules, changing the group R", "Core levels of ethyl compounds, EtX, as free molecules, changing the head group X"], "definition": "A binding energy is the energy that takes one electron out of that atom's core shell, with the other electrons relaxed and the nuclei held, as in the main line of an X-ray photoelectron spectrum (XPS). It counts from the vacuum level. A shift is this line less the other, so that a positive one is a higher binding energy. Its initial-state part is the change in the depth of the shell's Kohn–Sham level without a hole, and its final-state part is the rest, which is negative where the hole is better screened. Satellites, multiplets and vibrations are left out.", "method": "Plane-wave PAW DFT in VASP 6.6.1, in r²SCAN, HSE06, RPBE and PBEsol, all on that one structure, with a cutoff of 450 eV, real-space projectors, Gaussian smearing of 0.05 eV and a cube 15 Å wide, with the Coulomb kernel cut off. The PAW files are C, O and H. Each energy is the difference of two self-consistent total energies, with and without the hole (ΔSCF). The hole is spherical and has no spin, and the rest of the core is frozen. The runs have no spin. The electron leaves the molecule. With a hole the bands' fillings are held, with few or no empty bands, so VASP's warnings of too few bands and of their order are expected. The energy is minimised until a step gains under 3 meV, or for at most 40 steps (twice, if those still gain over 30), in PBEsol from the ground state's orbitals, and then in each other functional from the last one's. That aims at the state which grows out of the ground state, though where the hole pulls an empty level down, electrons can drift into it. Charges are Bader's, from critic2, and count the hole's own. They're only a rough guide to a shift, since a hole makes its atom's basin swell, and the border between two atoms of one element moves easily.", "scale": "The calculation gives only differences, so each functional is made to match one measured line of each element, which no shift depends on: C 1s at 290.84 eV in CH4 gas (as given by Wang and Chong, 2025); O 1s at 539.9 eV in H2O gas (as given by Ozaki et al., 2016).", "known_errors": "Our lab check was on free molecules. r²SCAN missed 90 measured shifts between two gases or two atoms of one by 0.14 eV on average, or 7% of their mean size (HSE06 by 0.16 eV, RPBE by 0.21 eV and PBEsol by 0.17 eV), and by 0.8 at most, and had the right sign in 86 of the 86 of 0.2 eV or more. That met our own marks. On the molecules by which we chose the PAW files, r²SCAN's shifts differed on average from those of all-electron PySCF, whose whole core relaxes, by 0.05 eV for C (1%; 10 molecules; 0.03 eV in the final-state part alone) and 0.03 eV for O (2%; 8 molecules; 0.05 eV in the final-state part alone). A line also depends on its structure: bonds 0.02 Å shorter moved one molecule's Hf 4f by 0.22 eV.", "second_code": "PySCF repeated the shifts on the same structures, also with a spherical hole that has no spin, but always in the line's own shell, and with the whole core relaxed. Its r²SCAN has all electrons, scalar relativity (X2C), and Dyall's triple-zeta basis, with its core functions on the hole's atom. That missed 84 of our check's measured shifts by 0.14 eV on average, or 7%, where VASP's r²SCAN missed them by 0.13. Its CCSD(T) correlates the valence of a Hartree–Fock state, in which our own script holds the hole as a fixed potential. It has no relativity, and def2-TZVP, which is uncontracted on the hole's atom. That missed 59 of our check's measured shifts by 0.07 eV on average, or 3%, where VASP's r²SCAN missed them by 0.10.", "lines": [{"line": "C 1s", "atom": "C1", "which_is": "C bonded to 3 H and C", "atoms_like_it_with_itself": 1, "bond_lengths_ang": {"H": [1.09, 1.09, 1.09], "C": [1.51]}, "binding_energy_eV": {"r²SCAN": 290.73, "HSE06": 290.75, "RPBE": 290.71, "PBEsol": 290.77}, "shifts": [{"from": "free CH4's C bonded to 4 H", "eV": {"r²SCAN": -0.11, "HSE06": -0.09, "RPBE": -0.13, "PBEsol": -0.07}, "initial-state_part_in_r²SCAN_eV": 0.23, "final-state_part_in_r²SCAN_eV": -0.34}], "that_shift_in_PySCF": {"eV": {"r²SCAN": -0.11, "CCSD(T)": -0.12}}, "in_r²SCAN": {"bader_charge_without_and_with_the_hole_e": [0.05, -1.1]}}, {"line": "C 1s", "atom": "C2", "which_is": "C bonded to 2 H, O and C", "atoms_like_it_with_itself": 1, "bond_lengths_ang": {"H": [1.1, 1.1], "O": [1.43], "C": [1.51]}, "binding_energy_eV": {"r²SCAN": 292.34, "HSE06": 292.38, "RPBE": 292.26, "PBEsol": 292.36}, "shifts": [{"from": "free CH4's C bonded to 4 H", "eV": {"r²SCAN": 1.5, "HSE06": 1.54, "RPBE": 1.42, "PBEsol": 1.52}, "initial-state_part_in_r²SCAN_eV": 1.84, "final-state_part_in_r²SCAN_eV": -0.34}], "that_shift_in_PySCF": {"eV": {"r²SCAN": 1.47, "CCSD(T)": 1.46}}, "in_r²SCAN": {"bader_charge_without_and_with_the_hole_e": [0.55, -0.56]}}, {"line": "O 1s", "atom": "O3", "which_is": "O bonded to H and C", "atoms_like_it_with_itself": 1, "bond_lengths_ang": {"H": [0.96], "C": [1.43]}, "binding_energy_eV": {"r²SCAN": 538.76, "HSE06": 538.76, "RPBE": 538.73, "PBEsol": 538.83}, "shifts": [{"from": "free H2O's O bonded to 2 H", "eV": {"r²SCAN": -1.13, "HSE06": -1.14, "RPBE": -1.17, "PBEsol": -1.07}, "initial-state_part_in_r²SCAN_eV": -0.18, "final-state_part_in_r²SCAN_eV": -0.95}], "that_shift_in_PySCF": {"eV": {"r²SCAN": -1.12, "CCSD(T)": -1.05}}, "in_r²SCAN": {"bader_charge_without_and_with_the_hole_e": [-1.19, null]}}], "agreement_of_the_functionals": {"shifts_whose_sign_they_agree_on": 2, "shifts_whose_sign_they_disagree_on": 0, "other_shifts_within_0.1_eV_of_zero_in_one_or_more": 1, "their_mean_span": "0.09 eV, or 10% of the shifts' mean size"}, "structure": {"about": "In Å. The atoms with lines are numbered.", "atoms": ["C1 0.00 0.00 0.00", "C2 1.47 0.33 0.15", "O3 2.21 -0.83 -0.23", "H -0.27 -0.84 0.64", "H -0.23 -0.27 -1.03", "H -0.61 0.86 0.28", "H 1.73 1.18 -0.49", "H 1.69 0.60 1.19", "H 3.14 -0.63 -0.15"]}, "run_times": ["a molecule's ground state and core hole in PySCF, in r²SCAN, 3 runs (9 atoms): 25 to 56 s each on 16 vCPUs (AMD EPYC, Intel Xeon).", "a molecule's ground state and core hole in PySCF, in CCSD(T), 3 runs (9 atoms): 60 to 86 s each on 16 vCPUs (Intel Xeon)."]}